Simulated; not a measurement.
{"formula": "HfFeRuSn", "space_group": "F-43m", "property": "orbital make-up of the electronic states", "method": {"name": "r²SCAN, with Löwdin's projections of the states", "program": "our DFT code", "known_error": "In our tests on 61 crystals, our DFT code and VASP agreed within 0.05 eV on a centre and 1 point on a share nine times in ten, but another choice of orbitals often changes a share by 10 to 60% of itself, and typically moves a centre by 0.1 eV, or by 0.3 for an early metal's d and 0.7 for a metal's p."}, "notes": ["Our DFT code projects the states on free atoms' orbitals, made orthogonal by Löwdin's method, and our own script averages over energy, so counts and shares are approximate.", "A shell's centre is the mean energy of the middle 80% of its filled states, over all its element's atoms, and its marks are the means around their 10% and 90% points. Its count includes its share of the bonds, so a formally empty shell has one too.", "Energies are from the valence-band top, and states are counted down to −12 eV, or −17 for Hf 5d, Sn 5s and Sn 5p. A shell may have gaps between its marks, so its centre is a mean and needn't be a level. Weight in a distant band can pull a mark far out, and the centre too.", "The shares of the highest filled and the lowest empty state are means over any states that are degenerate with them. Those within 0.3 eV can differ, since a flatter band nearby can outweigh that state.", "The rest of the states lies in shells that aren't named, such as most elements' outer s, or in no orbital, as between the atoms. Most metals' empty p shells aren't projected on, so their neighbours' counts and shares take in part of that weight.", "These states are calculated without spin–orbit coupling, which would split Hf 5d and Sn 5p, and could mix or swap the make-up of the band edges.", "The remaining notes are on the crystal's structure and ground state.", "r²SCAN puts the magnetic metals Cr, Fe and Co too low in energy beside many of their compounds, so one that has been made can seem unstable, most of all where that element is among its competing phases. r²SCAN puts grey tin, the reference for Sn, about 0.1 eV per atom too far below white tin, the metal (against the real difference in Mehl et al., arXiv:2010.07168). So a metal's formation energy can be about 0.1 eV too high for each Sn atom, as our fit to measured intermetallics also finds, with a wide scatter. That changes its energy above the hull only where elemental Sn is a competing phase.", "r²SCAN can choose the wrong magnetic order, or give one to a crystal that really has none."], "caution": "The crystal's structure or ground state is in some doubt; see the notes after the results.", "values": {"filled_shells": {"Hf 5d": {"electrons_per_atom": 3.1, "centre_eV": -3.14, "lower_mark_eV": -6.6, "upper_mark_eV": -1.4}, "Fe 3d": {"electrons_per_atom": 7.0, "centre_eV": -1.85, "lower_mark_eV": -3.6, "upper_mark_eV": -1.0}, "Ru 4d": {"electrons_per_atom": 7.5, "centre_eV": -2.9, "lower_mark_eV": -5.0, "upper_mark_eV": -1.4}, "Sn 5s": {"electrons_per_atom": 1.2, "centre_eV": -9.15, "lower_mark_eV": -10.2, "upper_mark_eV": -5.2}, "Sn 5p": {"electrons_per_atom": 2.8, "centre_eV": -4.39, "lower_mark_eV": -6.2, "upper_mark_eV": -1.8}}, "shares_within_0.3_eV_of_the_valence_band_top_percent": {"Fe 3d": 38, "Hf 5d": 32, "Ru 4d": 20, "Sn 5p": 3, "the rest": 8}, "shares_within_0.3_eV_of_the_conduction_band_bottom_percent": {"Fe 3d": 41, "Ru 4d": 27, "Hf 5d": 14, "Sn 5p": 11, "Sn 5s": 1, "the rest": 5}, "shares_of_the_highest_filled_state_percent": {"Hf 5d": 43, "Fe 3d": 30, "Ru 4d": 17, "the rest": 10}, "shares_of_the_lowest_empty_state_percent": {"Ru 4d": 41, "Fe 3d": 34, "Sn 5p": 13, "Hf 5d": 5, "the rest": 7}}, "structure": {"cell": {"a": 6.318}, "sites": [["Hf", "4a", 0, 0, 0], ["Fe", "4c", 0.25, 0.25, 0.25], ["Ru", "4d", 0.75, 0.75, 0.75], ["Sn", "4b", 0.5, 0.5, 0.5]], "relaxed_in": "r²SCAN", "starting_structure": "a calculated one from the Open Quantum Materials Database"}, "ground_state": {"method": "r²SCAN", "program": "our DFT code", "energy_above_hull_meV_per_atom": 101, "magnetic_order": "antiferromagnetic"}, "notes_on_the_results": {"notes": ["The remaining notes are on the crystal's structure and ground state.", "Calculated moments can open a gap as narrow as this crystal's in one that is really a metal, as r²SCAN's do in TaSe₂, though a real gap may also be wider."]}, "run_times": {"this_property": ["Our DFT code, r²SCAN single point with density of states, 2 runs (8 atoms, 9×9×9 k-mesh, 15×15×15 k-mesh for the density of states, spin-polarised): 56 to 65 s each on 16 vCPUs (AMD EPYC)."]}}